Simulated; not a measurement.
{"formula": "KCuPaS3", "space_group": "Cmcm", "property": "relaxed structure and formation energy", "method": {"name": "r²SCAN", "program": "dft", "known_error": "On compounds of Pa to Cm in our tests, with or without rVV10, it missed over 50 measured formation enthalpies by 0.07 to 0.08 eV per atom and 147 volumes by 2.2% on average. Its competing phases and elements may have used any of our builds. Put on one zero, their energies agreed within 0.13 meV per atom in nine of ten, but about one magnetic run in fifty ended in another state."}, "notes": ["A learned potential took the relaxation's first steps, and DFT finished it. No distortion of lower symmetry was looked for, except any that an order of spins or orbitals brings, so the crystal may be unstable against one.", "The values with spin–orbit coupling rest on a further run, with no atom moved and the spins started along c. All the others leave it out. With Pa to Cm we haven't tested the coupling's effect on the formation energy against measurement, and it can differ much between functionals and between programs.", "The hull is built from a list of measured and predicted phases of these elements, in the same method. Most of those were relaxed by a learned potential and then loosely by DFT, which in a few left the potential's cell as it was.", "In our tests the cohesive energies of 22 transition metals missed by 0.4 eV per atom on average, and a compound carries its elements' errors in proportion.", "In our tests the cohesive energies of Th to Cm missed by up to 1 eV per atom.", "A label such as S1 counts that element's sites, in the structure's order.", "The formation energy is relative to bcc K, fcc Cu, tetragonal Pa and orthorhombic S₈.", "Our list of phases has no other structure of this formula, so none was compared.", "Few compounds of Pa have been made, so a missing competing phase is likelier than usual.", "A partly filled 5f shell has several states in r²SCAN, and a calculation can end in one that is up to 0.1 eV per atom above the lowest, with another gap and another ranking of the magnetic orders.", "The moments on protactinium are the spins alone, without the orbital moment, which opposes the spin and is usually as large or larger. The real moments on protactinium, and their order, may be quite different, or they may vanish.", "Protactinium has no stable isotope, so this crystal is radioactive.", "Its gap is called direct or indirect in the zone of the magnetic cell, which is twice as large as the crystal's primitive cell and folds its bands. r²SCAN puts the filled 5f levels of protactinium too high and the empty ones too low, so the real gap may be much wider than r²SCAN's.", "With spin–orbit coupling a gap in r²SCAN is usually too narrow, so it needn't be nearer the real one than the gap without.", "r²SCAN can choose the wrong magnetic order, or give one to a crystal that really has none."], "structure": {"cell": {"a": 4.031, "b": 13.91, "c": 10.442}, "sites": [["K", "4c", 0, 0.2566, 0.25], ["Cu", "4c", 0, 0.5325, 0.25], ["Pa", "4a", 0, 0, 0], ["S", "4c", 0, 0.9378, 0.25], ["S", "8f", 0, 0.3754, 0.5665]], "relaxed_in": "r²SCAN", "before_relaxation": {"source": "a calculated one from the Open Quantum Materials Database", "space_group": "Cmcm", "cell": {"a": 3.966, "b": 14.026, "c": 10.355}, "sites": [["K", "4c", 0, 0.256, 0.25], ["Cu", "4c", 0, 0.5322, 0.25], ["Pa", "4a", 0, 0, 0], ["S", "4c", 0, 0.9367, 0.25], ["S", "8f", 0, 0.3755, 0.5651]]}}, "values": {"formation_energy_eV_per_atom": -1.538, "energy_above_hull_meV_per_atom": 0, "cohesive_energy_eV_per_atom": 4.87, "band_gap_eV": 0.72, "gap_is_direct": false, "least_direct_gap_eV": 0.74, "density_g_per_cm3": 4.88, "volume_Å3_per_atom": 24.4, "magnetic_order": "antiferromagnetic", "kind_of_order_is_decided_in_this_method": true, "net_moment_μB_per_formula_unit": 0.0, "formation_energy_with_spin_orbit_eV_per_atom": -1.534, "band_gap_with_spin_orbit_eV": 0.58, "dimensions_of_bonding": 3, "is_polar": false, "nearest_neighbours_Å": {"Cu–S": 2.31, "Pa–S": 2.75, "K–S": 3.23}, "neighbours": {"K": "8 S (2 at 3.23, 4 at 3.33 and 2 at 3.70 Å) and 2 Cu at 3.71 Å", "Cu": "4 S (2 at 2.31 and 2 at 2.41 Å) and 4 Pa at 3.33 Å [CuS₄ tetrahedron]", "Pa": "6 S at 2.75 Å and 4 Cu at 3.33 Å [PaS₆ octahedron, angles 86 to 94°]", "S1": "2 Cu at 2.41 Å (114° apart), 2 Pa at 2.75 Å and 2 K at 3.23 Å", "S2": "1 Cu at 2.31 Å, 2 Pa at 2.75 Å and 3 K (2 at 3.33 and 1 at 3.70 Å)"}, "lowest_mixture_of_other_formulas": [{"formula": "KPa2S5", "space_group": "P2_1/c", "share_of_atoms": 0.5, "formation_energy_eV_per_atom": -1.884, "structure_is_by_analogy": true}, {"formula": "K2Cu3PaS5", "space_group": "Cmcm", "share_of_atoms": 0.229, "formation_energy_eV_per_atom": -1.219, "structure_is_by_analogy": true}, {"formula": "K3PaS4", "space_group": "P2/c", "share_of_atoms": 0.167, "formation_energy_eV_per_atom": -1.758, "structure_is_by_analogy": true}, {"formula": "Cu", "share_of_atoms": 0.104}], "energy_above_that_mixture_meV_per_atom": -24}, "notes_on_the_results": {"notes": ["Through its 4 S, Cu shares edges with 4 Pa, and corners with 2 Cu (Cu–S–Cu 114°). Through its 6 S, Pa shares edges with 4 Cu and 2 Pa, and corners with 2 Pa (Pa–S–Pa 143°). That count leaves out K.", "The relaxed crystal is itself among the listed phases, one built by analogy with a form of KCuUS₃.", "Spin–orbit coupling changes the gap by at most a third, and on average narrows the direct gaps by under a third of the least one, so the bands are taken not to be inverted by it."]}, "run_times": {"relaxation_and_ground_state": ["The learned potential PET-MAD, first guess at the structure, which DFT may not use (12 atoms): 12 s on 4 vCPUs (Intel Xeon).", "r²SCAN single point, 4 runs (12 atoms): from 23 s (120 k-points, light settings) to 47 s (108 k-points, spin-polarised, light settings) on 4 vCPUs (Intel Xeon), summing to 2.2 min.", "r²SCAN single point, 13 runs (spin-polarised): from 7 s (12 atoms, 160 k-points, light settings) to 1.8 min (24 atoms, 90 k-points, light settings) on 16 vCPUs, summing to 7.7 min.", "r²SCAN relaxation, 2 runs (spin-polarised): 45 s (12 atoms, 144 k-points, 6 steps) and 67 s (24 atoms, 45 k-points, 5 steps) on 16 vCPUs (Intel Xeon).", "r²SCAN single point with band energies, 4 runs (24 atoms, spin-polarised): from 15 s (20 k-points, bands at 16 k-points) to 86 s (72 k-points, bands at 110 k-points) on 16 vCPUs, summing to 2.8 min.", "r²SCAN+SOC single point with band energies, 2 runs (24 atoms, 20 k-points): 64 s (bands at 16 k-points) and 1.7 min (with a search for the band edges over many further k-points) on 16 vCPUs.", "Together these used 4.2 vCPU-hours."]}}